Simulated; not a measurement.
{"film": "amorphous In–Ga oxide (In:Ga = 1:2)", "defect": "an oxygen vacancy", "series": "Oxygen vacancies in amorphous In–Ga oxide (In:Ga = 1:2), from site to site", "method": "Plane-wave PAW DFT in our DFT code, at the one k-point (¼, ¼, ¼) and at the film's own fixed lattice. r²SCAN found the structures, with the middle of a smooth cutoff at 330 eV in the searches and then at 540 eV. HSE06, DD-PBE0 and HISS are single points at those structures, at 510 eV. DD-PBE0 has 1/ε∞ = 0.284 of exact exchange, by the film's calculated ε∞, and HISS is a double range-separated hybrid. An even number of electrons was relaxed without spin, and then tested for a lower magnetic state in r²SCAN, but in the hybrids only at saddles with a narrow gap. \"HSE06, relaxed\" is no single point, but has each structure converged again in HSE06. At each charge DFT relaxed starting structures about the site, and for a full shell that stayed there a learned potential proposed more. The lowest form at the site was taken, which needn't be the lowest in the cell. Where hops were searched, it then settled, step by step, into any lower minimum that it reaches with its electrons kept, either over less than 0.2 eV or, if that minimum is no hop away, by a way no higher than its lowest hop. Values are for the settled form unless they say otherwise. A vacancy lies at that O site of the perfect film which is left over when all O are matched to those by the least movement, so it can move while trapped electrons stay on some of the same metals. An ionised one often settles at another site, and its main level then includes that move. Annealing, which wasn't done, would let an ionised one find lower sites and the glass close up further about it, and so raise its levels. A formation energy has the Fermi level at the conduction edge, counts O from ½O₂ and H from ½H₂ at rest, and has Kumagai and Oba's correction for a charge's images. A level (q/q′) is the Fermi level at which those charges tie. Levels are counted from the same method's conduction edge in the perfect cell, with its atoms at rest, so a negative one is in the gap and a positive one in the band. That edge is at Γ, from a 2×2×2 mesh. Electrons that spread over more than a quarter of the atoms are the band's, and give no value. Atoms' shares and charges, lengths and harmonic wavenumbers are r²SCAN's. A free energy adds the ideal gas and three modes for each atom that comes or goes, and no other change in the film's vibrations or edges. To see whether the glass itself had relaxed, each full shell's form was undone, with any missing O put back in the best of up to 25 holes. A form one hop away wasn't, and may include such a gain. It's the end of one of the lowest few hops, and others may end lower. In, Ga and Zn count as bonded to O within 2.65, 2.35 and 2.5 Å, and to H within 2.45, 2.2 and 2.25. A bond to O is broken or made if it passes that by 0.15 Å on both sides. Coordinates are in Å from the O, the vacant site, the H or the middle of two H.", "film's_making": "The film is modelled by 8 cubic, periodic and stoichiometric cells of 180 atoms, with no surface and no hydrogen of their own. A learned potential cooled each from a melt, at 10 K/ps from 1,900 to 700 K, at no pressure. r²SCAN relaxed the cells to zero pressure, though a cube keeps a shear stress of about 1 GPa, and aged them: it put a vacancy (neutral, and +2) or a proton at each O, or a hydride beside each metal atom, relaxed, undid that and relaxed again, and kept any form that was over 0.04 eV lower with no O–O or metal–metal bond. A wider search can still find lower ones. A sputtered or ALD film isn't made so, and its structure may differ.", "known_errors": "At 34 sites r²SCAN's search was repeated with twice the effort and another seed. Of their 60 forms, 49 kept their energy within 0.05 eV. Seven came out lower, by up to 0.4 eV (about 30% of r²SCAN's gap), and four higher, by up to 0.75. Forms in five compositions were relaxed again in cells eight times as large, in r²SCAN at the lower cutoff and with no new search. Some bare vacancies then gave their electrons to the band, and fell by 0.4 to 1.5 eV (30% of r²SCAN's gap or more), so the small cell can hold forms that a film wouldn't. They were all three neutral ones whose filled level lay within 0.3 eV of the conduction edge, three of 13 from there to 0.7, and seven of nine at +1 within 0.6, but none of 13 deeper forms. With electrons kept at the defect, 39 levels moved by 0.05 eV (root mean square; 4% of that gap), and 81 formation energies by 0.06, but 20 others, in which more than five atoms move over 0.5 Å, by 0.18 (15%). At the same structures, 16 r²SCAN levels differed in VASP by 0.04 eV, and 40 formation energies by 0.07 (root mean squares; 3 and 5% of the gap). From each method's conduction edge, 29 levels lay on average 0.57 eV higher in r²SCAN than in the RPA with G₀W₀'s edge, and 0.40 higher in HSE06 (19 and 14% of G₀W₀'s gap). DD-PBE0's and HISS's differed from the RPA's by 2 and 5% of it (root mean squares), though their gaps are 17% wider. Where the ionised vacancy barely stays at its site, how far it settles depends on the search. ", "lab_check": "We found no measured thermodynamic level or formation energy of this defect in an amorphous film, so those and their trends with composition are unchecked. In crystalline ZnO, each method makes the vacancy deep, with no stable +1 charge, as is observed. Its filled level's depth there was 32% (1.0 eV) less than its absorption peak's energy in HSE06, which misses our bar of 0.8 eV, and 9 to 11% less in DD-PBE0 and HISS. With no bar set, 53 neutral vacancies' filled levels in amorphous InGaZnO₄ were compared with the mean optical depths of states in two sorts of transistor, which were put down to vacancies only by comparison with DFT. On average HSE06's were 17 and 31% too shallow, DD-PBE0's 36 and 13% too deep, and HISS's within 15%. HSE06's gap of amorphous InGaZnO₄ is 21% under measured ones, and DD-PBE0's and HISS's are 8 to 9% over.", "cell": {"atoms": "In24 Ga48 O108", "side_Å": 13.1, "film's_density_g/cm³": 5.82}, "site": "cell 4, site 93 (InGa2), an O that was chosen at random, apart from its cell's others, but its defect then led to a lower form of the cell, in which it needn't be a typical one", "that_O_in_the_perfect_film": {"its_metals_(and_how_many_O_each_has)": "Ga at 1.86 Å (4 O), Ga at 1.89 Å (5 O), In at 2.12 Å (5 O)", "Bader_charge_e": -1.31, "electron's_potential_energy_over_the_mean_at_O_eV": -0.32, "atoms_within_3.5_Å_xyz": "O 0.00 0.00 0.00; Ga 1.21 1.16 -0.81; Ga 0.83 -1.06 1.33; In -2.11 0.26 0.06; O 0.07 0.35 2.80; O 2.38 -0.10 1.53; O 2.44 -0.02 -1.67; O 0.55 2.70 1.13; O -2.46 -1.59 -0.75; O 1.45 -2.68 0.27; O 0.54 1.90 -2.36; Ga -0.64 1.98 2.30; O -0.32 -2.30 2.19; O 0.06 -1.94 -2.61; O -2.30 1.71 1.58; O -2.59 -1.07 1.77; O 2.69 2.12 -0.17"}, "cell's_gap_eV": {"r²SCAN": 1.95, "HSE06": 2.97, "DD-PBE0": 3.99, "HISS": 3.91, "HSE06, relaxed": 3.0}, "calculated_static_permittivity_in_the_correction": 12.8, "charges": [{"charge": "+2", "starting_structures": "30, of which 9 went to another place or bonding", "film's_change": {"furthest_move": "O by 2.01 Å", "move_over_0.5_Å": "11 O, 3 In and 3 Ga", "bonds_broken": "3 In–O and 3 Ga–O", "bonds_made": "7 In–O and 6 Ga–O"}, "atoms_within_3.5_Å_xyz": "Ga 1.56 1.40 -0.45; O 2.13 -0.05 1.00; Ga 1.01 -1.29 1.79; O -0.06 0.17 2.55; O 0.45 2.44 0.73; Ga -0.65 1.85 2.06; O 0.68 1.81 -2.12; O -2.44 -1.40 -0.78; O 0.15 -1.79 -2.45; O 1.33 -2.76 0.45; O 2.69 0.23 -1.57; In -3.23 0.29 0.11; O -2.41 1.71 1.48; Ga 1.85 -1.00 -2.65; O -0.54 -2.41 2.35; Ga 0.81 -3.13 -1.32", "formation_energy_eV": {"r²SCAN": 4.01, "HSE06": 4.35, "DD-PBE0": 5.3, "HISS": 5.6, "HSE06, relaxed": 4.45}, "of_which_the_images'_correction_in_r²SCAN_eV": 0.37, "a_lower_form_one_hop_away": {"hop": "the vacancy moves", "barrier_in_r²SCAN_eV": 0.84, "formation_energy_eV": {"r²SCAN": 2.4, "HSE06": 2.58, "DD-PBE0": 3.48, "HISS": 3.54, "HSE06, relaxed": 2.63}}}, {"charge": "+1", "starting_structures": "4, of which 2 gave electrons to the conduction band", "trapped_electrons": {"of_the_highest_filled_level": "In with 4 O has 30% (and gains 0.45 e), Ga with 4 O has 10% (and gains 0.16 e)", "closest_of_those_metals": "In–Ga at 3.53 Å, against 3.54 in the perfect film"}, "film's_change": {"furthest_move": "Ga by 0.58 Å", "move_over_0.5_Å": "1 Ga", "bonds_made": "3 Ga–O"}, "trapped_electrons'_Kohn–Sham_level_eV": {"r²SCAN": -0.75, "HSE06": -1.24, "DD-PBE0": -2.14, "HISS": -1.77, "HSE06, relaxed": -1.29}, "formation_energy_eV": {"r²SCAN": 5.06, "HSE06": 5.19, "DD-PBE0": 5.73, "HISS": 6.15, "HSE06, relaxed": 5.23}, "of_which_the_images'_correction_in_r²SCAN_eV": 0.12}, {"charge": "0", "starting_structures": "31, of which 3 gave electrons to the conduction band", "trapped_electrons": {"of_the_highest_filled_level": "In with 3 O has 19% (and gains 0.64 e), Ga with 3 O has 15% (and gains 0.56 e)", "closest_of_those_metals": "In–Ga at 2.67 Å, against 3.54 in the perfect film"}, "film's_change": {"furthest_move": "Ga by 0.99 Å", "move_over_0.5_Å": "4 Ga, 3 O and 1 In", "bonds_broken": "3 In–O and 4 Ga–O", "bonds_made": "3 Ga–O"}, "atoms_within_3.5_Å_xyz": "In -1.52 0.61 -0.35; Ga 1.05 1.12 -0.89; Ga 1.52 -1.72 1.58; O -2.44 -1.25 -0.67; O 2.34 -0.07 -1.63; O 0.08 0.41 2.94; O 2.53 -0.24 1.60; O -0.16 -2.33 2.00; O 0.50 2.78 1.27; O -2.24 1.53 1.51; Ga -0.68 1.96 2.35; O 0.11 -1.97 -2.56; O 2.53 2.04 -0.14; O 0.63 2.00 -2.49; In -1.73 -2.76 0.67; O 1.75 -2.96 0.21", "trapped_electrons'_Kohn–Sham_level_eV": {"r²SCAN": -1.51, "HSE06": -2.25, "DD-PBE0": -3.2, "HISS": -2.93, "HSE06, relaxed": -2.29}, "formation_energy_eV": {"r²SCAN": 4.26, "HSE06": 4.01, "DD-PBE0": 4.06, "HISS": 4.3, "HSE06, relaxed": 4.02}, "a_lower_form_one_hop_away": {"hop": "the vacancy moves", "barrier_in_r²SCAN_eV": 1.1, "formation_energy_eV": {"r²SCAN": 3.98, "HSE06": 3.73, "DD-PBE0": 3.76, "HISS": 3.93, "HSE06, relaxed": 3.71}}}], "level_(+2/0)_from_the_conduction_edge_eV": {"r²SCAN": 0.13, "HSE06": -0.17, "DD-PBE0": -0.62, "HISS": -0.65, "HSE06, relaxed": -0.22}, "that_level_with_the_lower_forms_one_hop_away_eV": {"r²SCAN": 0.79, "HSE06": 0.58, "DD-PBE0": 0.14, "HISS": 0.19, "HSE06, relaxed": 0.54}, "stable_charge_at_the_conduction_edge,_before_any_hop": {"r²SCAN": "+2", "HSE06": "0", "DD-PBE0": "0", "HISS": "0", "HSE06, relaxed": "0"}, "those_methods_agree_on_it": false, "levels_with_every_charge_at_the_chosen_site_eV": {"(+2/+1)": {"r²SCAN": 1.06, "HSE06": 0.84, "DD-PBE0": 0.42, "HISS": 0.55, "HSE06, relaxed": 0.78}, "(+1/0)": {"r²SCAN": -0.8, "HSE06": -1.19, "DD-PBE0": -1.67, "HISS": -1.85, "HSE06, relaxed": -1.21}}, "correlation_energy_U_there,_the_second_electron's_level_less_the_first's_eV": {"r²SCAN": -1.86, "HSE06": -2.02, "DD-PBE0": -2.09, "HISS": -2.4, "HSE06, relaxed": -1.99}, "notes": ["Adding this defect and undoing it lowered the cell by 0.72 eV in r²SCAN, so the search began again from the lower cell, in which the chosen O may have moved, and all values are counted from that.", "At charge +2, the film doesn't go back once the defect is undone, but in r²SCAN stays 0.10 eV over where it began.", "At charge 0, the film doesn't go back once the defect is undone, but in r²SCAN stays 0.20 eV over where it began.", "In HSE06, DD-PBE0, HISS and relaxed HSE06, the other charge is the stable one after that hop."], "note_on_the_runs": "A run of rough relaxations has up to four, with the time of all and the steps of the longest.", "run_times": ["rough r²SCAN relaxations of a search, in our DFT code, 30 runs (179 to 180 atoms): 84 to 856 s each on 8 vCPUs (AMD EPYC, Intel Xeon).", "relaxations with a learned potential, and not DFT, 6 runs (179 atoms): 3 to 9 s each on one shared H100.", "rough r²SCAN relaxations of a search, in our DFT code, 71 runs (179 to 180 atoms): 81 to 2,108 s each on 4 vCPUs (AMD EPYC, Intel Xeon).", "r²SCAN relaxation and single point, in our DFT code, 7 runs (179 to 180 atoms): 175 to 1,057 s each on 8 vCPUs (AMD EPYC, Intel Xeon).", "single points in HSE06, DD-PBE0, HISS, with the search for lower states, in our DFT code, 3 runs (179 to 180 atoms): 769 to 1,166 s each on 16 vCPUs (AMD EPYC).", "HSE06 relaxation and single point, in our DFT code, 3 runs (179 to 180 atoms): 1,217 to 1,498 s each on 16 vCPUs (Intel Xeon).", "single points in HSE06, DD-PBE0, HISS, with the search for lower states, in our DFT code (179 atoms): 114 s on one H100.", "HSE06 relaxation and single point, in our DFT code (179 atoms): 46 s on one H100.", "the molecule O₂ in each method, in our DFT code (2 atoms): 44 s on one H200.", "r²SCAN force constants by finite differences, in our DFT code (180 atoms): 310 s on 8 vCPUs (Intel Xeon).", "rough r²SCAN relaxations of a search, in our DFT code (180 atoms): 8 s on one H200.", "single points in r²SCAN, HSE06, DD-PBE0, HISS, with the search for lower states, in our DFT code (180 atoms): 3,114 s on 32 vCPUs (AMD EPYC).", "single points in HSE06, with the search for lower states, in our DFT code (180 atoms): 46 s on one H100.", "r²SCAN relaxation and single point, in our DFT code (180 atoms): 12 s on one H200."]}